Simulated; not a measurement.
{"formula": "Rb2AuF6", "space_group": "C2/m", "property": "magnetic ground state among collinear orders", "method": {"name": "r²SCAN", "program": "dft", "known_error": "On insulators without a U in our tests, it told rightly whether a magnet has a net moment or is an antiferromagnet in 124 of 135, missed measured ordered moments by 0.4 μB on average, and gave an order to 9 of 22 that really have none. Its competing phases and elements may have used any of our builds. Put on one zero, their energies agreed within 0.13 meV per atom in nine of ten, but about one magnetic run in fifty ended in another state."}, "notes": ["The moments are spins alone, and a site's is that within a sphere whose radius is about 0.4 of its atom's shortest bond.", "A label such as F1 counts that element's sites, in the structure's order.", "The values with spin–orbit coupling rest on a further run, with no atom moved and the spins started along c. All the others leave it out."], "caution": "Some of these results are doubtful; see the notes after them.", "values": {"magnetic_order": "antiferromagnetic", "kind_of_order_is_decided_in_this_method": true, "net_moment_μB_per_formula_unit": 0.0, "site_moments_μB": {"Au": [0.39, -0.39], "F1": [0.22, -0.22]}, "with_spin_orbit": {"sizes_of_spin_moments_μB": {"Au": 0.39, "F": {"from": 0.02, "to": 0.21}}}, "without_it_on_the_same_k_points": {"sizes_of_spin_moments_μB": {"Au": 0.39, "F": {"from": 0.02, "to": 0.22}}}, "list_of_orders": [{"order": "the ground state's order (spins opposed in none of the Au–Au pairs at 4.77 Å, none at 5.87 Å and all at 6.12 Å)", "energy_meV_per_magnetic_atom": -1.7}, {"order": "spins opposed in all of the Au–Au pairs at 4.77 Å, none at 5.87 Å and all at 6.12 Å", "energy_meV_per_magnetic_atom": -1.7}, {"order": "spins opposed in none of the Au–Au pairs at 4.77 Å, all at 5.87 Å and half at 6.12 Å", "energy_meV_per_magnetic_atom": -1.0}, {"order": "spins opposed in all of the Au–Au pairs at 4.77 Å, all at 5.87 Å and half at 6.12 Å", "energy_meV_per_magnetic_atom": -1.0}, {"order": "parallel spins", "energy_meV_per_magnetic_atom": 0}]}, "structure": {"cell": {"a": 10.746, "b": 5.869, "c": 4.772, "beta": 89.87}, "sites": [["Rb", "4i", 0.3278, 0, 0.7151], ["Au", "2a", 0, 0, 0], ["F", "4i", 0.1755, 0, 0.2217], ["F", "8j", 0.0735, 0.2396, 0.7728]], "relaxed_in": "r²SCAN", "starting_structure": "a calculated one from the Alexandria database"}, "ground_state": {"method": "r²SCAN", "program": "dft", "energy_above_hull_meV_per_atom": 0}, "notes_on_the_results": {"notes": ["By their coarse meshes of k-points, the list's energies can be several meV off.", "Spins are parallel out to 5.87 Å, and opposed in all of the Au–Au pairs at 6.12 Å and in none at 7.56 Å. The spins form alternating (100) layers, 5.4 Å apart.", "This is the lowest state found from seven collinear starts. The list's distances and energies, per Au, are from rougher runs with fewer k-points, on the structure relaxed from parallel spins. With the full k-points, and relaxed only where that promised a gain, this state lies 1.7 meV per Au below parallel spins. Relaxing this order promised next to no gain, so its structure is the one to which the parallel start relaxed. The list leaves out further states, from 0.0 up.", "Without a U, the gap in r²SCAN of a compound with moments on an open d shell can be several times too narrow."]}}